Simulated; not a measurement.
{"formula": "Mg3RhIn4", "space_group": "I4/mmm", "property": "Bader charges", "method": {"name": "r²SCAN, with Bader's analysis of the density", "program": "our DFT code", "known_error": "In our tests on over 100 crystals, our DFT code's and VASP's mean charges of an element differed by 0.01 e in the median, and by about 0.3 e at most, in perchlorates, where our DFT code's match a calculation with all the electrons."}, "notes": ["Sites are numbered by element in the order of the structure's list, and are given only where an element's atoms differ by 0.05 e or more.", "A Bader charge is not an oxidation state: in a salt it's usually smaller, and in an alloy it also counts how the atoms share the space.", "Our own script averages the atoms' charges, and gives any maximum of the density on a bond between two like atoms of a non-metal or metalloid to those atoms.", "Electrons between the atoms, as in an electride, count as an atom's unless the density has a maximum there."], "values": {"mean_charges_e": {"Mg": 1.49, "Rh": -1.12, "In": -0.84}, "charges_of_unlike_sites_e": {"Mg1": 1.57, "Mg2": 1.45}, "mean_basin_volumes_Å3": {"Mg": 7.2, "Rh": 24.1, "In": 29.2}}, "structure": {"cell": {"a": 4.33, "c": 17.362}, "sites": [["Mg", "2a", 0, 0, 0], ["Mg", "4e", 0, 0, 0.2462], ["Rh", "2b", 0, 0, 0.5], ["In", "8g", 0, 0.5, 0.1162]], "relaxed_in": "r²SCAN", "starting_structure": "a calculated one from the Alexandria database"}, "ground_state": {"method": "r²SCAN", "program": "our DFT code", "energy_above_hull_meV_per_atom": 97, "magnetic_order": "none"}, "run_times": {"this_property": ["Our DFT code, r²SCAN single point with Bader charges (8 atoms, 512 k-points): 28 s on 4 vCPUs (Intel Xeon)."]}}